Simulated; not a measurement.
{"formula": "CdPtSbO6", "space_group": "P-31c", "property": "Mössbauer parameters", "of": {"nucleus": "121Sb"}, "method": {"name": "r²SCAN", "program": "dft", "known_error": "In our tests its isomer shifts missed 16 measured ones by 0.5 mm/s on average, and its quadrupole couplings missed 83 measured ones of various elements, three of them Sb's, by 10% in the median."}, "notes": ["The parameters are for atoms at rest. Velocities are for the γ ray of 37.13 keV. The coupling is eQVzz, for the ground level's tabulated quadrupole moment Q of −543 mb (Stone, IAEA, INDC(NDS)-0833, 2021).", "The hyperfine field rests on the calculated magnetic order, leaves out its orbital and dipolar parts, and isn't given as a value. At Sb in Pd₂MnSb it was 15% too large (Phys. Rev. C 13, OSTI 7362589).", "The isomer shift is against InSb, from the density at the nucleus by a straight line that is fitted to the measured shifts of 16 sites. In our tests that line put InSb itself at +0.47 mm/s, and not at zero. How well it ranks similar crystals hasn't been tested.", "Spin–orbit coupling is left out, which can move the gradients at and beside Pt and Sb. In our tests it moved some heavy elements' by next to nothing, and Bi's in Bi₂Se₃ by over half.", "The gradients are those of the magnetic state, whose order, uneven filling of the orbitals or slight distortion can give a site a gradient or an asymmetry that the structure's symmetry forbids.", "The remaining notes are on the crystal's structure and ground state.", "Without a U, r²SCAN can turn an insulating oxide or halide with moments into a metal.", "r²SCAN can give a metal moments that are too large, or that the real one lacks, and can choose the wrong order."], "caution": "The crystal's structure or ground state is in some doubt; see the notes after the results.", "structure": {"cell": {"a": 5.248, "c": 9.483}, "sites": [["Cd", "2b", 0, 0, 0], ["Pt", "2c", "1/3", "2/3", 0.25], ["Sb", "2d", "2/3", "1/3", 0.25], ["O", "12i", 0.0027, 0.3638, 0.1375]], "relaxed_in": "r²SCAN", "starting_structure": "a calculated one from the Alexandria database"}, "values": {"sites": {"Sb": {"isomer_shift_mm_per_s": 6.71, "quadrupole_coupling_mm_per_s": -3.37, "Vzz_1e21_V_per_m2": 7.69, "asymmetry": 0, "Vzz_axis": "along c", "contact_hyperfine_field_T": null}}}, "ground_state": {"method": "r²SCAN", "program": "dft", "energy_above_hull_meV_per_atom": 72, "magnetic_order": "ferromagnetic"}, "notes_on_the_results": {"notes": ["At Sb the calculation gives a contact hyperfine field of −8.9 T, counted as positive along the crystal's net spin moment.", "By Löwdin's projections, Sb's valence shell holds 1.05 s and 1.75 p electrons, of which the p orbital along the axis of Vzz holds 0.56 electrons, and the two across it 0.60 each on average. These counts move charge from anions to cations, so they compare only between sites with like neighbours, and to about 0.03 electron. In our tests an imbalance of under 0.2 electron followed the gradient poorly. In a few test crystals an s electron was worth about −19 mm/s of shift, and a p electron +1.", "The remaining notes are on the crystal's structure and ground state.", "The Pt ions lie on a symmetry axis and, by a rough count from the net moment, may have their d level partly filled. Uniform strains that split it led to no clearly lower state, but no run started from a Jahn–Teller distortion that alternates from ion to ion. So r²SCAN could have missed a gap that needs such a distortion, or an order of the orbitals or charges.", "Spin–orbit coupling takes the ground state's density of states at the Fermi level from 0.41 to 0.59 per eV per atom. So large a change may come from a sharp peak, and is then unreliable."]}, "run_times": {"this_property": ["r²SCAN single point with electric field gradients, 2 runs (18 atoms, spin-polarised): 45 s (600 k-points) and 79 s (1,008 k-points) on 16 vCPUs (Intel Xeon).", "r²SCAN single point (18 atoms, 600 k-points, spin-polarised): 63 s on 16 vCPUs (Intel Xeon).", "Together these used 50 vCPU-minutes."]}}